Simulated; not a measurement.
{"formula": "ZnMn4F10", "space_group": "R-3m", "property": "Bader charges", "method": {"name": "r²SCAN+U (U = 1.7 eV on Mn), with Bader's analysis of the density", "program": "our DFT code", "known_error": "In our tests on over 100 crystals, our DFT code's and VASP's mean charges of an element differed by 0.01 e in the median, and by about 0.3 e at most, in perchlorates, where our DFT code's match a calculation with all the electrons."}, "notes": ["A Bader charge is not an oxidation state: in a salt it's usually smaller, and in an alloy it also counts how the atoms share the space.", "Our own script averages the atoms' charges, and gives any maximum of the density on a bond between two like atoms of a non-metal or metalloid to those atoms.", "The remaining notes are on the crystal's structure and ground state.", "In our tests on five chlorides and bromides, the gap in r²SCAN with a U was up to 1.5 eV too narrow. We have tested no fluoride, whose gap may be several eV too narrow.", "r²SCAN+U can choose the wrong magnetic order, or give one to a crystal that really has none."], "caution": "The crystal's structure or ground state is in some doubt; see the notes after the results.", "structure": {"cell": {"a": 3.644, "c": 44.204}, "sites": [["Zn", "3a", 0, 0, 0], ["Mn", "6c", 0, 0, 0.2006], ["Mn", "6c", 0, 0, 0.398], ["F", "6c", 0, 0, 0.0475], ["F", "6c", 0, 0, 0.1497], ["F", "6c", 0, 0, 0.2516], ["F", "6c", 0, 0, 0.3484], ["F", "6c", 0, 0, 0.449]], "relaxed_in": "r²SCAN+U (U = 1.7 eV on Mn)", "starting_structure": "a calculated one from the Alexandria database"}, "values": {"mean_charges_e": {"Zn": 1.54, "Mn": 1.68, "F": -0.82}, "mean_basin_volumes_Å3": {"Zn": 8.8, "Mn": 9.8, "F": 12.2}}, "ground_state": {"method": "r²SCAN+U", "program": "our DFT code", "energy_above_hull_meV_per_atom": 50, "magnetic_order": "antiferromagnetic"}, "notes_on_the_results": {"notes": ["The remaining notes are on the crystal's structure and ground state.", "In rougher runs, whose k-points may differ, another magnetic order lies only 2.5 meV per Mn above the one that is given, and has a gap in r²SCAN+U that is about 0.4 eV narrower."]}, "run_times": {"this_property": ["Our DFT code, r²SCAN+U single point with Bader charges (30 atoms, 100 k-points, spin-polarised): 52 s on 16 vCPUs (AMD EPYC)."]}}